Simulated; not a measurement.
{"formula": "BaHfSi3O9", "space_group": "P-6c2", "property": "surface energy and band edges", "of": {"face": "(1 0 -1 2)", "terminations": ["O, with O at 1.03 Å and O at 1.39 Å beneath it as cut", "O, with Si at 1.55 Å beneath it as cut"]}, "method": {"name": "r²SCAN on a slab", "program": "dft"}, "notes": ["The cut isn't flat, but goes round some atoms.", "The slab's two sides differ, so its energy and stress are their means, and any pair of numbers is in the order of the terminations.", "The slab is bare and stoichiometric. A learned potential (PET-OMat) chose its cut.", "The values leave out spin–orbit coupling.", "The remaining notes are on the crystal's structure and ground state.", "The gap in r²SCAN is typically 20 to 30% too narrow, by our tests."], "caution": "Some of these results are doubtful; see the notes after them.", "values": {"mean_surface_energy_J_per_m2": null, "ionisation_energy_eV": null, "electron_affinity_eV": null}, "structure": {"cell": {"a": 6.772, "c": 10.021}, "sites": [["Ba", "2a", 0, 0, 0], ["Hf", "2c", "1/3", "2/3", 0], ["Si", "6k", 0.4443, 0.0529, 0.25], ["O", "6k", 0.4202, 0.2827, 0.25], ["O", "12l", 0.0869, 0.4081, 0.1165]], "relaxed_in": "r²SCAN", "starting_structure": "a calculated one from the Materials Project", "slab": {"atoms": 140, "thickness_A": 19.0, "surface_cell": {"a": 6.77, "b": 15.43, "gamma": 90.0}}}, "ground_state": {"method": "r²SCAN", "program": "dft", "energy_above_hull_meV_per_atom": 0, "magnetic_order": "none"}, "notes_on_the_results": {"notes": ["As cut, the slab has an electric field inside, from a polar cut or from charge that passes between its sides, and it wasn't relaxed. Another termination of this face needn't have one. Such a field tilts a slab's levels, and makes its energy depend on its thickness. So its figures are unreliable, and none is given as a value.", "The cut breaks 5.7 Ba–O (2.78 Å) and 5.7 Hf–O (2.07 Å) bonds per nm², besides 5.7 Ba–O (3.55 Å) contacts, for the two new faces together."], "on_the_method": {"known_error": "None applies, since it gives no value."}}, "run_times": {"this_property": ["The learned potential PET-OMat, first guess at the structure, which DFT may not use (28 atoms): 8 s on 4 vCPUs (AMD EPYC).", "The learned potential PET-OMat, screening and relaxations of candidate slabs, 6 runs: from 3.0 min (at most 128 atoms, 1 face) to 9.8 min (at most 128 atoms, 9 faces) on 16 vCPUs, summing to 37 min.", "r²SCAN single point, 21 runs: from 26 s (56 atoms, 6 k-points, cell with vacuum) to 16 min (140 atoms, 32 k-points, cell with vacuum) on 16 vCPUs (AMD EPYC), summing to 67 min.", "r²SCAN single point, 7 runs: from 23 s (28 atoms, 30 k-points) to 4.7 min (28 atoms, 576 k-points) on 4 vCPUs, summing to 10 min.", "r²SCAN relaxation in a fixed cell, 7 runs (cell with vacuum): from 75 s (112 atoms, 4 k-points, 8 steps) to 5.0 min (168 atoms, 8 k-points, 7 steps) on 16 vCPUs (AMD EPYC), summing to 21 min.", "r²SCAN single point with band energies, 3 runs (cell with vacuum): from 4.2 min (84 atoms, 48 k-points, bands at 14 k-points) to 8.1 min (168 atoms, 15 k-points, bands at 14 k-points) on 16 vCPUs (AMD EPYC), summing to 17 min.", "r²SCAN single point with band energies (28 atoms, 18 k-points, bands at 1 k-point): 13 s on 4 vCPUs (AMD EPYC).", "HSE06 single point with band energies (28 atoms, 18 k-points, bands at 1 k-point): 29 s on 16 vCPUs (AMD EPYC).", "HSE06 single point (56 atoms, 6 k-points, cell with vacuum): 33 min on 16 vCPUs (AMD EPYC).", "HSE06 single point, 2 runs (112 atoms, cell with vacuum): 43 min (4 k-points) and 2.6 h (6 k-points) on 32 vCPUs (AMD EPYC).", "Together these used 153 vCPU-hours.", "These runs were for 7 cuts of its faces together."]}}